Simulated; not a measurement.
{"formula": "Zr3Cu4Ga2", "space_group": "C2/m", "property": "plasma frequency and Fermi velocity", "method": {"name": "r²SCAN", "program": "The DFT code and BoltzTraP2 26.3.1", "known_error": "In our tests on 28 metals, its plasma frequencies missed the measured ones by 13% in the median and were mostly too high, most of all in the magnets Fe and FeSn, at 1.7 and 2.6 times the measured."}, "notes": ["BoltzTraP2 interpolated the bands from 1101 irreducible k-points. The sums over the Fermi surface are at 300 K, without spin–orbit coupling. The plasma frequency is Drude's, unscreened. All electrons are taken to have one mean free path λ, which isn't calculated. Correlations that make electrons heavier are left out."], "values": {"plasma_frequency_eV": 3.09, "rms_fermi_velocity_1e5_m_per_s": 3.15, "resistivity_times_mean_free_path_1e-16_ohm_m2": 17.5, "lowest_plasma_frequency_eV": 2.58, "highest_plasma_frequency_eV": 3.51, "resistivity_times_mean_free_path_along_best_axis_1e-16_ohm_m2": 13.7, "resistivity_times_mean_free_path_along_worst_axis_1e-16_ohm_m2": 23.9}, "structure": {"cell": {"a": 9.708, "b": 4.174, "c": 7.978, "beta": 115.85}, "sites": [["Zr", "2a", 0, 0, 0], ["Zr", "4i", 0.3424, 0, 0.3201], ["Cu", "4i", 0.0862, 0, 0.4207], ["Cu", "4i", 0.291, 0, 0.957], ["Ga", "4i", 0.3783, 0, 0.7136]], "relaxed_in": "r²SCAN", "starting_structure": "a calculated one from the Alexandria database"}, "ground_state": {"method": "r²SCAN", "program": "dft", "energy_above_hull_meV_per_atom": 59, "magnetic_order": "none"}, "notes_on_the_results": {"notes": ["The plasma frequency is 3.51 eV at 8° from [10−1], 3.11 along b and 2.58 at 20° from [101], with a root mean square of 3.09. On their own k-mesh, these sums have 0.59 states per eV and atom at the Fermi level.", "The resistivity times λ is 13.7 × 10⁻¹⁶ Ω m² at 16° from a, 17.7 along b and 23.9 at 16° from the normal to the ab plane, with a harmonic mean of 17.5."]}, "run_times": {"this_property": ["r²SCAN single point with band energies, 5 runs (9 atoms, 300 k-points): from 12 s (bands at 164 k-points) to 29 s (bands at 1,101 k-points) on 16 vCPUs (AMD EPYC), summing to 92 s.", "BoltzTraP2, band interpolation and Boltzmann transport, 3 runs (9 atoms, 6 bands): from 3 s (164 irreducible k-points) to 6 s (1,101 irreducible k-points) on 4 vCPUs (AMD EPYC), summing to 12 s.", "Together these used 25 vCPU-minutes."]}}